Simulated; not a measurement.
{"formula": "Ag3Zn5", "space_group": "Cmmm", "property": "surface energy and work function", "of": {"face": "(0 1 0)", "terminations": ["AgZn3, with Ag at 2.11 Å beneath it as cut", "Ag, with 2 Zn at 0.10 Å beneath it as cut"]}, "method": {"name": "r²SCAN on a slab", "program": "dft", "known_error": "In our r²SCAN tests, work functions were 0.2 eV too low on average and up to 0.7 (37 faces of 16 crystals), and five elements' mean surface energies within 21% of measurement; compounds' are untested."}, "notes": ["The surface stress is rough: in our test on one face of a metal, it went from 0.8 to 1.9 N/m with the mesh and the thickness.", "The cut breaks 21.9 Ag–Zn (2.70 to 2.72 Å), 21.9 Zn–Zn (2.70 to 3.12 Å) and 7.3 Ag–Ag (3.05 Å) bonds per nm², for the two new faces together.", "The slab's two sides differ, so its energy and stress are their means, and any pair of numbers is in the order of the terminations.", "The slab is bare and stoichiometric. A learned potential (PET-OMat) chose its cut and starting positions, from which r²SCAN relaxed it, with its middle held. A reconstruction may have been missed, and no other thickness was tried."], "values": {"mean_surface_energy_J_per_m2": 0.92, "work_function_eV": [4.54, 4.66], "mean_tensile_surface_stress_averaged_over_directions_N_per_m": 2.6, "outer_atoms_move_out_from_slab_middle_A": [{"Zn": {"least": 0.08, "greatest": 0.19}, "Ag": 0.04}, {"Ag": 0.07}]}, "structure": {"cell": {"a": 6.235, "b": 8.833, "c": 4.404}, "sites": [["Ag", "2a", 0, 0, 0], ["Ag", "4j", 0, 0.2391, 0.5], ["Zn", "2b", 0.5, 0, 0], ["Zn", "4e", 0.25, 0.25, 0], ["Zn", "4h", 0.2697, 0, 0.5]], "relaxed_in": "r²SCAN", "starting_structure": "a calculated one from the Alexandria database", "slab": {"atoms": 24, "thickness_A": 13.2, "surface_cell": {"a": 4.4, "b": 6.23, "gamma": 90.0}}}, "ground_state": {"method": "r²SCAN", "program": "dft", "energy_above_hull_meV_per_atom": 32, "magnetic_order": "none"}, "run_times": {"this_property": ["The learned potential PET-OMat, first guess at the structure, which DFT may not use (8 atoms): 7 s on 4 vCPUs (AMD EPYC).", "The learned potential PET-OMat, screening and relaxations of candidate slabs, 3 runs (at most 112 atoms): from 41 s (1 face) to 6.0 min (12 faces) on 16 vCPUs, summing to 7.7 min.", "r²SCAN relaxation in a fixed cell, 5 runs (cell with vacuum): from 19 s (24 atoms, 54 k-points, 5 steps) to 3.5 min (48 atoms, 35 k-points, 7 steps) on 16 vCPUs, summing to 7.6 min.", "r²SCAN single point, 9 runs: from 17 s (8 atoms, 1,755 k-points) to 2.4 min (48 atoms, 70 k-points, cell with vacuum) on 16 vCPUs (Intel Xeon), summing to 8.1 min.", "Together these used 6.2 vCPU-hours.", "These runs were for 5 cuts of its faces together."]}}